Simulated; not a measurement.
{"formula": "CsGaNpBr6", "space_group": "P312", "property": "band gap", "method": {"name": "HSE06, without phonons or spin–orbit coupling", "program": "dft", "known_error": "We have no test on such magnets, and in our tests on four magnetic dioxides of actinides HSE06 missed the measured gap by 0.3 eV on average."}, "notes": ["The least direct gap is taken within one spin.", "Spin–orbit coupling, which is left out, splits a partly filled f shell, and may change this gap markedly.", "The remaining notes are on the crystal's structure and ground state.", "A partly filled 5f shell has several states in r²SCAN, and a calculation can end in one that is up to 0.1 eV per atom above the lowest, with another gap and another ranking of the magnetic orders.", "The ground state's moments on neptunium are the spins alone, without the orbital moments that spin–orbit coupling brings. The real moments on neptunium, and their order, may be quite different, or they may vanish.", "r²SCAN puts the filled 5f levels of neptunium too high and the empty ones too low, so the real gap may be much wider than r²SCAN's, as it was by 1.5 to 2 eV in our tests of three dioxides.", "r²SCAN+rVV10 can choose the wrong magnetic order, or give one to a crystal that really has none."], "caution": "The crystal's structure or ground state is in some doubt; see the notes after the results.", "values": {"band_gap_eV": 1.96, "gap_type": "indirect, but nearly direct", "valence_top_at": "A", "conduction_bottom_at": "K", "least_direct_gap_eV": 1.97, "least_direct_gap_at": "A", "band_gap_with_spin_orbit_eV": null}, "structure": {"cell": {"a": 7.75, "c": 7.095}, "sites": [["Cs", "1a", 0, 0, 0], ["Ga", "1d", "1/3", "2/3", 0.5], ["Np", "1f", "2/3", "1/3", 0.5], ["Br", "6l", 0.3944, 0.0254, 0.7259]], "relaxed_in": "r²SCAN+rVV10", "starting_structure": "a calculated one from the Alexandria database"}, "ground_state": {"method": "r²SCAN+rVV10", "program": "dft", "energy_above_hull_meV_per_atom": 174, "band_gap_eV": 1.07, "band_gap_with_spin_orbit_eV": 1.03, "magnetic_order": "ferromagnetic", "kind_of_order_is_decided_in_this_method": false}, "notes_on_the_results": {"notes": ["Both edges belong to the majority spin.", "HSE06 with spin–orbit coupling isn't set up here for magnets. The change that the coupling makes in r²SCAN+rVV10 would leave a gap of 1.91 eV, but what it does to this partly filled shell there needn't hold in HSE06.", "The remaining notes are on the crystal's structure and ground state.", "The magnetic order is undecided, since the lowest states are too close to rank with confidence. The spins lie 7.1 Å or more apart and hardly couple, so they would be paramagnetic at all but the lowest temperatures.", "The gap depends on the order: in r²SCAN+rVV10 and on the same k-points, another state, with opposed spins and no net moment, has a gap that is 0.10 eV wider."]}, "run_times": {"this_property": ["HSE06 single point with band energies, 2 runs (9 atoms, 3×3×3 k-mesh, bands at 3 k-points, spin-polarised): 2.3 to 4.8 min each on 16 vCPUs (Intel Xeon).", "PBEsol+U single point, 2 runs (9 atoms, 2×2×2 k-mesh, spin-polarised): 16 to 80 s each on 4 vCPUs (Intel Xeon).", "PBEsol+U search for the lowest filling of the orbitals (9 atoms, 2×2×2 k-mesh, spin-polarised, light settings): 23 s on 4 vCPUs (Intel Xeon).", "Together these used 2.0 vCPU-hours."]}}